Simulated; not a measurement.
{"film": "amorphous In–Ga oxide (In:Ga = 1:5)", "defect": "an oxygen vacancy", "method": "Plane-wave PAW DFT in VASP 6.6.1, with the potentials In_d, Ga_d_GW, Zn, O and H, at 450 eV, in a periodic amorphous cell of about 72 metal atoms, made self-consistent at the one k-point (¼, ¼, ¼). Each run begins with a rough one in PBEsol, which in a charged cell gives a BRMIX warning, as it starts from neutral atoms. Every run is a single point at a structure that r²SCAN relaxed in our DFT code, in a cell that a learned potential had quenched. A defect's structure is a minimum from a search about one site. It needn't be the lowest there, nor its charge the stable one. The cell has one defect for about 100 O, and a uniform background cancels any charge. Its O are matched to the perfect film's by the least movement, which also names any vacant site, and a distance from the defect is from the nearest of that site and its H. The O K edge is the absorption of X-rays by one O's 1s electron, in the dipole approximation, as the mean of three polarisations. The cell is made self-consistent, without spin, with a whole 1s electron or half of one taken from that O and from the cell, in the meta-GGA r²SCAN or LAK. With that density held, the empty levels are found at four special k-points. A line's energy is its level, plus the cost in total energy of the whole hole in the same functional, plus one constant for each method, which puts crystalline ZnO's highest peak at 537.6 eV, the median of seven published spectra, which span 1.1 eV. Lines are Gaussians, 1 eV wide at half height, and there are no vibrations or excitations of a second electron. Everything is for 528 to 548 eV. The edge is where the cross-section first reaches 0.25 Mb, the mean energy is weighted by it, and a peak is a maximum that stands out by 3% of the highest. An initial-state shift is the depth of r²SCAN's 1s level with no hole, less the mean in the perfect cell. For that, the levels of the half of the atoms that lie furthest from the defect are aligned with the perfect cell's. The O is the hydroxyl's, or at a vacancy the one within 4 Å whose level the vacancy changes most, up or down. It's compared with the O at the same site of the perfect film. A film's spectrum would be the mean over all its O. In, Ga and Zn count as bonded to O within 2.65, 2.35 and 2.5 Å, and to H within 2.45, 2.2 and 2.25, and H to O within 1.3.", "film's_making": "The film is modelled by 8 cubic, periodic and stoichiometric cells of 180 atoms, with no surface and no hydrogen of their own. A learned potential cooled each from a melt, at 10 K/ps from 1,900 to 700 K, at no pressure. r²SCAN relaxed the cells to zero pressure, though a cube keeps a shear stress of about 1 GPa, and aged them: it put a vacancy (neutral, and +2) or a proton at each O, or a hydride beside each metal atom, relaxed, undid that and relaxed again, and kept any form that was over 0.04 eV lower with no O–O or metal–metal bond. A wider search can still find lower ones. A sputtered or ALD film isn't made so, and its structure may differ.", "known_errors": "At three sites in r²SCAN with a whole hole, a 3×3×3 mesh in place of the four k-points changed the cross-section by 1% on average, and moved the edge and peaks by at most 0.1 eV, though a faint peak can come or go. No larger cell was tried, and no second code has repeated a spectrum.", "lab_check": "Six measured peaks of crystalline β-Ga₂O₃, In₂O₃ and Mg(OH)₂ were compared with our nearest ones. On the scale that we had fixed beforehand, from the highest peaks of ZnO and MgO, r²SCAN's with a whole hole were 1.0 eV off on average, or 30% of the peaks' spacing, which misses our bar of 15%. That matched different peaks of MgO, so after seeing the spectra we set the scale here on ZnO alone. On it the miss is 0.5 eV (15%) with a whole hole in either functional, which is no fresh test. Half a hole does as well on the oxides, but gives no separate first peak in the hydroxide. The heights weren't checked, and we found no measured spectrum of a film like these or of a defect.", "series": "O K edges: oxygen vacancies in amorphous In–Ga oxide (In:Ga = 1:5)", "cell": {"name": "cell 3, site 95", "atoms_with_no_defect": "In12 Ga60 O108", "side_Å": 13.06, "film's_density_g/cm³": 5.5}, "charge": "0", "metals_about_the_vacant_site_in_the_perfect_film": "Ga3", "atoms_within_4_Å_of_the_defect_or_described_below,_by_their_numbers_in_this_cell,_xyz_in_Å": "the vacant site: 0.00 0.00 0.00; Ga 39: -0.70 1.24 -0.41; Ga 30: 1.31 0.04 0.83; O 86: -1.91 -0.42 0.51; Ga 22: -0.96 -1.75 -0.47; O 172: 0.51 -1.90 -1.73; O 104: 0.88 -0.93 2.41; O 173: 2.75 -0.89 -0.06; O 79: -1.31 2.51 0.88; O 128: -2.20 0.95 -1.83; O 147: -0.05 2.55 -1.69; O 139: 1.78 0.50 -2.51; Ga 41: 2.31 -1.44 -1.80; O 114: 2.73 1.21 1.31; O 99: -0.88 -3.07 0.80; Ga 68: -0.31 -2.39 2.43; O 124: -1.87 -2.16 -2.01; Ga 55: -3.34 -0.04 1.69", "O": "atom 172", "is": "the most changed O within 4 Å", "neighbours_(and_how_many_O_each_metal_has)": "Ga at 1.85 Å (5 O), Ga at 1.88 Å (5 O), Ga at 1.94 Å (4 O)", "from_the_defect_Å": 2.62, "in_the_perfect_film": "Ga at 1.83 Å (5 O), Ga at 1.83 Å (5 O), Ga at 2.04 Å (5 O)", "moved_from_there_Å": 0.13, "initial-state_shift_in_r²SCAN_eV": 0.43, "of_which_the_change_from_the_perfect_film_eV": 0.54, "absorption_in_the_perfect_film": {"cross-section_in_Mb_at_every_0.5_eV_from_528_eV": {"r²SCAN, whole hole": "0.00 0.00 0.00 0.00 0.00 0.00 0.00 0.02 0.08 0.22 0.43 0.64 0.88 1.14 1.33 1.16 0.78 0.63 0.61 0.57 0.57 0.59 0.64 0.69 0.74 0.76 0.70 0.59 0.49 0.42 0.36 0.37 0.46 0.53 0.48 0.40 0.35 0.34 0.33 0.34 0.34", "r²SCAN, half a hole": "0.00 0.00 0.00 0.00 0.00 0.00 0.02 0.05 0.10 0.19 0.30 0.48 0.68 0.92 1.20 1.29 1.08 0.87 0.75 0.69 0.66 0.68 0.74 0.83 0.89 0.92 0.91 0.81 0.68 0.52 0.42 0.46 0.56 0.60 0.56 0.50 0.45 0.41 0.39 0.39 0.40", "LAK, whole hole": "0.00 0.00 0.00 0.00 0.00 0.00 0.01 0.03 0.10 0.25 0.43 0.63 0.87 1.14 1.32 1.12 0.75 0.61 0.59 0.55 0.55 0.58 0.62 0.66 0.71 0.71 0.65 0.56 0.48 0.42 0.37 0.38 0.47 0.51 0.45 0.37 0.32 0.32 0.32 0.33 0.33"}, "peaks_in_eV_(and_Mb)": {"r²SCAN, whole hole": "535.0 (1.34), 540.4 (0.76), 544.5 (0.53)", "r²SCAN, half a hole": "535.4 (1.30), 540.6 (0.93), 544.4 (0.60)", "LAK, whole hole": "535.0 (1.32), 540.2 (0.72), 544.4 (0.51)"}, "edge_eV": {"r²SCAN, whole hole": 532.58, "r²SCAN, half a hole": 532.8, "LAK, whole hole": 532.51}, "mean_energy_eV": {"r²SCAN, whole hole": 539.0, "r²SCAN, half a hole": 539.41, "LAK, whole hole": 538.94}}, "absorption_with_the_defect": {"cross-section_in_Mb_at_every_0.5_eV_from_528_eV": {"r²SCAN, whole hole": "0.00 0.00 0.00 0.00 0.00 0.00 0.00 0.03 0.15 0.36 0.57 0.79 0.90 0.86 0.88 1.05 1.04 0.77 0.61 0.59 0.63 0.63 0.55 0.53 0.57 0.58 0.58 0.57 0.52 0.44 0.40 0.38 0.44 0.54 0.61 0.55 0.47 0.41 0.37 0.35 0.34", "r²SCAN, half a hole": "0.00 0.00 0.00 0.00 0.00 0.00 0.01 0.07 0.20 0.35 0.45 0.58 0.76 0.90 0.96 1.06 1.15 0.96 0.77 0.76 0.78 0.72 0.65 0.69 0.73 0.71 0.71 0.70 0.63 0.55 0.48 0.46 0.51 0.62 0.67 0.64 0.58 0.51 0.44 0.41 0.41", "LAK, whole hole": "0.00 0.00 0.00 0.00 0.00 0.00 0.00 0.04 0.17 0.38 0.60 0.80 0.86 0.82 0.86 1.05 1.02 0.75 0.59 0.58 0.61 0.59 0.52 0.51 0.53 0.53 0.53 0.54 0.50 0.43 0.40 0.39 0.45 0.55 0.59 0.53 0.44 0.39 0.36 0.34 0.33"}, "peaks_in_eV_(and_Mb)": {"r²SCAN, whole hole": "534.0 (0.90), 535.7 (1.09), 538.3 (0.64), 541.3 (0.58), 545.0 (0.61)", "r²SCAN, half a hole": "535.9 (1.16), 540.0 (0.73), 545.0 (0.67)", "LAK, whole hole": "533.9 (0.86), 535.7 (1.08), 538.2 (0.61), 541.4 (0.55), 544.9 (0.59)"}, "edge_eV": {"r²SCAN, whole hole": 532.26, "r²SCAN, half a hole": 532.15, "LAK, whole hole": 532.2}, "mean_energy_eV": {"r²SCAN, whole hole": 539.11, "r²SCAN, half a hole": 539.41, "LAK, whole hole": 539.06}}, "change_from_the_perfect_film_eV": {"edge": {"r²SCAN, whole hole": -0.32, "r²SCAN, half a hole": -0.65, "LAK, whole hole": -0.31}, "mean energy": {"r²SCAN, whole hole": 0.11, "r²SCAN, half a hole": 0.0, "LAK, whole hole": 0.12}}, "run_times": ["r²SCAN ground state, with core levels and field gradients, in VASP, 2 runs (179 to 180 atoms): 642 to 650 s each on 16 vCPUs (Intel Xeon).", "r²SCAN single point with a core hole, and its absorption at that density, in VASP, 2 runs (179 to 180 atoms): 2,399 to 2,559 s each on 16 vCPUs (AMD EPYC, Intel Xeon).", "r²SCAN single point with half a core hole, and its absorption at that density, in VASP, 2 runs (179 to 180 atoms): 2,159 to 2,615 s each on 16 vCPUs (Intel Xeon).", "LAK single point with a core hole, and its absorption at that density, in VASP, 2 runs (179 to 180 atoms): 3,143 to 4,046 s each on 16 vCPUs (AMD EPYC).", "LAK ground state, with core levels and field gradients, in VASP, 2 runs (179 to 180 atoms): 584 to 1,088 s each on 16 vCPUs (AMD EPYC, Intel Xeon)."]}